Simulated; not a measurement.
{"formula": "LiPaNpO6", "space_group": "P-31c", "property": "magnetic ground state among collinear orders", "method": {"name": "r²SCAN", "program": "dft", "known_error": "On compounds of Ce, Yb and the actinides in our tests, it told rightly whether a magnet has a net moment or is an antiferromagnet in 29 of 41, and gave moments to 30 of 43 that have no magnetic order."}, "notes": ["The moments are spins alone, and a site's is that within a sphere whose radius is about 0.4 of its atom's shortest bond.", "The values with spin–orbit coupling rest on a further run, with no atom moved and the spins started along c. All the others leave it out. A small change in an actinide's spin doesn't show that the coupling matters little.", "Few compounds of Pa have been made, so a missing competing phase is likelier than usual.", "A partly filled 5f shell has several states in r²SCAN, and a calculation can end in one that is up to 0.1 eV per atom above the lowest, with another gap and another ranking of the magnetic orders.", "The moments on neptunium are the spins alone, without the orbital moment, which opposes the spin and is usually as large or larger. The real moments on neptunium, and their order, may be quite different, or they may vanish.", "r²SCAN puts the filled 5f levels of neptunium too high and the empty ones too low, so the real gap may be much wider than r²SCAN's, as it was by 1.5 to 2 eV in our tests of three dioxides.", "With spin–orbit coupling a gap in r²SCAN is usually too narrow, so it needn't be nearer the real one than the gap without."], "caution": "Some of these results are doubtful; see the notes after them.", "structure": {"cell": {"a": 5.276, "c": 9.813}, "sites": [["Li", "2c", "1/3", "2/3", 0.25], ["Pa", "2b", 0, 0, 0], ["Np", "2d", "2/3", "1/3", 0.25], ["O", "12i", 0.013, 0.3419, 0.6317]], "relaxed_in": "r²SCAN", "starting_structure": "a calculated one from the Alexandria database"}, "values": {"magnetic_order": "antiferromagnetic", "kind_of_order_is_decided_in_this_method": false, "net_moment_μB_per_formula_unit": 0.0, "site_moments_μB": {"Np": [1.02, -1.02], "O": [0.04, -0.04]}, "with_spin_orbit": {"sizes_of_spin_moments_μB": {"Np": 0.95}}, "without_it_on_the_same_k_points": {"sizes_of_spin_moments_μB": {"Np": 1.02}}, "list_of_orders": [{"order": "the ground state's order (spins opposed in none of the Np–Np pairs at 5.28 Å and all at 5.78 Å)", "energy_meV_per_magnetic_atom": -0.4}, {"order": "spins opposed in none of the Np–Np pairs at 5.28 Å and half at 5.78 Å", "energy_meV_per_magnetic_atom": -0.2}, {"order": "parallel spins", "energy_meV_per_magnetic_atom": 0}, {"order": "spins opposed in 2/3 of the Np–Np pairs at 5.28 Å and 1/3 at 5.78 Å", "energy_meV_per_magnetic_atom": 0.1}]}, "ground_state": {"method": "r²SCAN", "program": "dft", "energy_above_hull_meV_per_atom": 43}, "notes_on_the_results": {"notes": ["By their coarse meshes of k-points, the list's energies can be several meV off.", "The lowest orders that were compared lie within 1 meV per magnetic atom of each other, so in this method the crystal would order only below about 10 K, if at all, unless other pairs of spins couple more strongly.", "The magnetic order is undecided, since the lowest states are too close to rank with confidence. One of them has a net moment of 1.0 μB per formula unit, and the values are for another. Spins are parallel out to 5.28 Å, and opposed in all of the Np–Np pairs at 5.78 Å and in all at 7.82 Å. The spins form alternating (001) layers, 4.9 Å apart.", "This is the lowest state found from seven collinear starts. The list's distances and energies, per Np, are from rougher runs with fewer k-points, on the structure relaxed from parallel spins. With the full k-points, and relaxed only where that promised a gain, this state lies 0.4 meV per Np below parallel spins. Relaxing this order promised next to no gain, so its structure is the one to which the parallel start relaxed. The list leaves out further states, from +0.1 up."]}}